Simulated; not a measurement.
{"formula": "La6PtO12", "space_group": "R-3", "property": "lattice thermal conductivity", "of": {"temperature_K": 600}, "method": {"name": "the phonons' Boltzmann equation with three-phonon, four-phonon and isotope scattering but none by spins, and wave-like tunnelling between branches, on forces from r²SCAN", "program": "The DFT code, phono3py 4.13 and FourPhonon 1.3, with our own scripts for the force constants", "known_error": "Our test against measurement left out runs that failed such a check."}, "notes": ["The crystal is taken as perfectly ordered, and any mixing of its elements on one kind of site, as in a solid solution, would usually lower the conductivity, and greatly if their masses differ widely.", "Wavevectors q are in the reciprocal axes of the conventional cell.", "The values leave out spin–orbit coupling.", "The remaining notes are on the crystal's structure and ground state.", "The ground state's two gaps alone don't show whether spin–orbit coupling has inverted the bands.", "The magnetic orders were compared without spin–orbit coupling, which is strong on Pt, and can change which is lowest.", "r²SCAN can choose the wrong magnetic order, or give one to a crystal that really has none."], "caution": "Some of these results are doubtful; see the notes after them.", "values": {"conductivity_W_per_m_K": null}, "structure": {"cell": {"a": 10.319, "c": 9.938}, "sites": [["La", "18f", 0.0478, 0.2557, 0.6488], ["Pt", "3a", 0, 0, 0], ["O", "18f", 0.0377, 0.2279, 0.405], ["O", "18f", 0.0432, 0.1802, 0.894]], "relaxed_in": "r²SCAN", "starting_structure": "a calculated one from the Alexandria database"}, "ground_state": {"method": "r²SCAN", "program": "dft", "energy_above_hull_meV_per_atom": 51, "magnetic_order": "ferromagnetic"}, "notes_on_the_results": {"notes": ["The conductivity isn't settled, since the fitted force constants miss the cubic forces by 31.3%, where the limit is 25%. That is a failure of the fit, which in a magnet or a metal can come of the electrons changing their state as the atoms move.", "Its phonons' widths are on average 8.3% of their frequencies, where we trust this perturbation theory only up to 8%. The solution itself came to 1.65 W/(m K), as a mean over directions. That and the figures below may be far off, and count as no values. In our tests, crystals that were too anharmonic mostly came out at 0.4 to 0.9 times their measured conductivities, but CuI at 4 times. The force constants were fitted to the forces in 74 randomly displaced supercells, without the long-range forces of Born charges, for which the crystal's gap in r²SCAN is too narrow.", "By direction, the solution came to 1.61 W/(m K) in the plane of a and b, and 1.71 along c.", "The forces are those of the ferromagnetic state that was calculated, at 0 K. Its spins then have less symmetry than the crystal, so the fit averages the force constants over their domains, and misses the harmonic forces by 4.6%. Heat that the spins carry is left out, and so is their scattering of phonons. That scattering would lower the lattice's part, above all where the spins are disordered. In our test at 300 K, MnF₂, MnO and MnTe, and NiO and Fe₂O₃ with a U, came out at 0.7 to 1.4 times their measured conductivities, but Cr₂O₃ at 3.4 times.", "The heat capacity is 2.46 MJ/(m³ K). In displacements as large as classical thermal motion's, the cubic forces are 24% of the harmonic ones. The strongest bonds set that figure, which says little of a loosely held atom. Over all the modes, most of which carry little heat, the phonons' widths are on average 8.3% of their frequencies. Four-phonon collisions make 8% of the scattering of those that carry the heat.", "Half of the heat is carried by phonons below 51 cm⁻¹, and nine tenths below 206, in a spectrum that reaches 600. Half is carried by free paths of over 11 nm, in modes that hold 0.72% of the heat capacity. Half is carried by phonons that are faster than 2.5 km/s, and half by those that live longer than 4.1 ps. These medians follow whichever modes still carry the heat, so more scattering can raise them.", "By frequency, in steps of 50 cm⁻¹ from zero, the shares of the heat are 47, 34, 8, 1, 0, 1, 2 and 2%, with 5% above 400. By branch, counted from the lowest at each wavevector, the first 6 carry 26, 25, 22, 3, 1 and 1%, and the other 51 together 21%.", "These are the 8 modes with the largest shares of the heat on this mesh of 375 wavevectors, each with its number of equivalent wavevectors, its frequency, speed and lifetime, and their joint share: branch 3 at q = (1/5, 0, 0), ×6, 39 cm⁻¹, 5.0 km/s, 7.5 ps, 7.2%; branch 3 at q = (0, 1/5, 1/5), ×6, 51 cm⁻¹, 4.7 km/s, 5.7 ps, 4.1%; branch 3 at q = (0, 0, 1/5), ×2, 36 cm⁻¹, 5.2 km/s, 12 ps, 3.8%; branch 1 at q = (1/5, 0, 0), ×6, 19 cm⁻¹, 2.6 km/s, 14 ps, 3.5%; branch 2 at q = (1/5, 0, 0), ×6, 20 cm⁻¹, 2.7 km/s, 10 ps, 2.8%; branch 1 at q = (1/5, 0, 1/5), ×6, 26 cm⁻¹, 2.5 km/s, 13 ps, 2.7%; branch 3 at q = (1/5, 0, 1/5), ×6, 51 cm⁻¹, 4.6 km/s, 3.9 ps, 2.6%; branch 2 at q = (1/5, 0, 1/5), ×6, 29 cm⁻¹, 2.8 km/s, 8.7 ps, 2.2%. The modes nearest Γ also stand for the longer waves that the mesh misses, so their shares, and those of the lowest frequencies, depend on the mesh.", "It would be 6% higher without four-phonon scattering, the same with one isotope of each element, and the same by relaxation times. Tunnelling between modes gives 36% of it, or 0.59 W/(m K), which is left out of the shares of the heat above. Our own correction for the longest sound waves, which phono3py's mesh samples poorly, gives 10% of the conductivity. In grains of 100 nm, whose walls scatter every phonon, it is 1.48 W/(m K), or 90% as much. That includes 0.60 W/(m K) of tunnelling, which was calculated again with the walls' scattering added to the modes' widths. Of the heat in those grains, tunnelling aside, half is carried below 53 cm⁻¹ and nine tenths below 304, and the lowest three branches carry 69%. With tunnelling, the conductivity within such a grain is 1.47 W/(m K) along a, 1.47 along b and 1.51 along c. Tunnelling isn't calculated again for the mean values without four-phonon scattering and with one isotope of each element, but is held at 0.59 W/(m K).", "By the fitted force constants, the lowest optical mode at Γ is 69 cm⁻¹, with 89% of its kinetic energy on La and 11% on O; and the lowest mode of the waves that double the cell, at q = (1/2, 0, 1/2), is 59 cm⁻¹, moving the atoms mostly perpendicular to c, with 92% of its kinetic energy on La. A mode can be low because its atoms are heavy, so these shares needn't show which atom is held most loosely.", "At 600 K its phonons are strongly damped. Heat then also shifts their frequencies, which is left out, and can change the value by a third or more.", "A separate calculation of its harmonic spectrum, by frozen waves, found no imaginary mode at its own wavevectors.", "The remaining notes are on the crystal's structure and ground state.", "A distortion to a lower symmetry strains the crystal by up to 0.5% and shifts atoms by up to 0.06 Å, which is averaged out in the structure that is given.", "Without a U, the gap in r²SCAN of a compound with moments on an open d shell can be several times too narrow.", "By the formula's charges, its Pt has four 5d electrons, and in an octahedron spin–orbit coupling usually leaves such an ion with no moment (J = 0). So the real crystal may well have no moments on Pt, and no order of them. In our tests K₂OsBr₆ and Ba₂YIrO₆ kept their moments even with the coupling, though both are really non-magnetic (Warzanowski et al., doi:10.1103/PhysRevB.108.125120, 2023; and Hammerath et al., arXiv:1707.06027, 2017)."]}, "run_times": {"this_property": ["Drawing of randomly displaced supercells: 3 s on 4 vCPUs (AMD EPYC).", "r²SCAN single point, 78 runs (spin-polarised): from 62 s (57 atoms, 18 k-points) to 13 min (95 atoms, 36 k-points) on 16 vCPUs (AMD EPYC), summing to 3.7 h.", "phono3py and FourPhonon, phonon Boltzmann transport with three-phonon scattering and randomly sampled four-phonon processes, after a fit of force constants to given forces (19 atoms, 375 three-phonon q-points): 2.7 min on 16 vCPUs (AMD EPYC).", "Together these used 60 vCPU-hours."]}}